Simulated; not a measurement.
{"formula": "SrIn4Ga3", "space_group": "P4/mmm", "property": "orbital make-up of the electronic states", "method": {"name": "r²SCAN, with Löwdin's projections of the states", "program": "our DFT code", "known_error": "In our tests on 61 crystals, our DFT code and VASP agreed within 0.05 eV on a centre and 1 point on a share nine times in ten, but another choice of orbitals often changes a share by 10 to 60% of itself, and typically moves a centre by 0.1 eV, or by 0.3 for an early metal's d and 0.7 for a metal's p."}, "notes": ["Our DFT code projects the states on free atoms' orbitals, made orthogonal by Löwdin's method, and our own script averages over energy, so counts and shares are approximate.", "A shell's centre is the mean energy of the middle 80% of its filled states, over all its element's atoms, and its marks are the means around their 10% and 90% points. Its count includes its share of the bonds, so a formally empty shell has one too.", "Energies are from the Fermi level, and states are counted down to −17 eV. A shell may have gaps between its marks, so its centre is a mean and needn't be a level. Weight in a distant band can pull a mark far out, and the centre too.", "Densities of states are of both spins, and are converged to about 5%, except beside narrow peaks and in dips. Those at the Fermi level are averaged over about 0.1 eV, so beside a steep edge they take in its tail.", "The rest of the states lies in shells that aren't named, such as most elements' outer s, or in no orbital, as between the atoms. Most metals' empty p shells aren't projected on, so their neighbours' counts and shares take in part of that weight.", "The empty d shell of Sr is projected on for the shares, and not for the counts.", "The d shell of Sr is wide enough to take in part of the neighbours' states, so its weight at the Fermi level can be too high.", "These states are calculated without spin–orbit coupling, which would split In 5p."], "values": {"filled_shells": {"In 5s": {"electrons_per_atom": 1.1, "centre_eV": -5.57, "lower_mark_eV": -9.4, "upper_mark_eV": -1.6}, "In 5p": {"electrons_per_atom": 1.9, "centre_eV": -3.72, "lower_mark_eV": -8.5, "upper_mark_eV": -0.9}, "Ga 4s": {"electrons_per_atom": 1.1, "centre_eV": -6.77, "lower_mark_eV": -9.6, "upper_mark_eV": -2.5}, "Ga 4p": {"electrons_per_atom": 2.3, "centre_eV": -3.44, "lower_mark_eV": -7.5, "upper_mark_eV": -0.9}}, "states_at_the_fermi_level_per_eV_per_atom": 0.29, "mean_states_per_eV_per_atom_in_ranges_from_the_fermi_level": {"−1.5 to 0 eV": 0.3, "−0.3 to 0 eV": 0.25, "0 to 0.3 eV": null, "0 to 1.5 eV": 0.46}, "shares_at_the_fermi_level_percent": {"In 5p": 36, "Ga 4p": 30, "In 5s": 15, "Sr 4d": 8, "Ga 4s": 7, "the rest": 4}, "states_at_the_fermi_level_per_eV_per_atom_of_its_element": {"Sr 4d": 0.19, "In 5s": 0.087, "In 5p": 0.21, "Ga 4s": 0.053, "Ga 4p": 0.23}}, "structure": {"cell": {"a": 4.932, "c": 8.214}, "sites": [["Sr", "1a", 0, 0, 0], ["In", "4i", 0, 0.5, 0.3168], ["Ga", "1b", 0, 0, 0.5], ["Ga", "2h", 0.5, 0.5, 0.1509]], "relaxed_in": "r²SCAN", "starting_structure": "a calculated one from the Alexandria database"}, "ground_state": {"method": "r²SCAN", "program": "our DFT code", "energy_above_hull_meV_per_atom": 40, "magnetic_order": "none"}, "notes_on_the_results": {"notes": ["No value is given for the mean density of states from 0 to 0.3 eV, since the k-mesh may be too coarse for it.", "Within 1.5 eV of the Fermi level the density of states, per eV and atom and averaged over about 0.1 eV, is highest (0.54) at +1.20 eV."]}, "run_times": {"this_property": ["Our DFT code, r²SCAN single point with density of states, 2 runs (8 atoms, 245 k-points, 1,352-point k-mesh for the density of states): 13 to 14 s each on 16 vCPUs (AMD EPYC).", "Of these, the runs added for the analysis of the shells (methods run: r²SCAN) used 3.7 vCPU-minutes.", "Of these, the runs added for the analysis of the Fermi level (methods run: r²SCAN) used 3.5 vCPU-minutes.", "A calculation may also rest on runs that weren't added for it."]}}